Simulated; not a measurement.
{"formula": "MnPd3Zn2", "space_group": "Cmmm", "property": "Bader charges", "method": {"name": "r²SCAN, with Bader's analysis of the density", "program": "our DFT code", "known_error": "In our tests on over 100 crystals, our DFT code's and VASP's mean charges of an element differed by 0.01 e in the median, and by about 0.3 e at most, in perchlorates, where our DFT code's match a calculation with all the electrons."}, "notes": ["Sites are numbered by element in the order of the structure's list, and are given only where an element's atoms differ by 0.05 e or more.", "A Bader charge is not an oxidation state: in a salt it's usually smaller, and in an alloy it also counts how the atoms share the space.", "Our own script averages the atoms' charges, and gives any maximum of the density on a bond between two like atoms of a non-metal or metalloid to those atoms.", "Electrons between the atoms, as in an electride, count as an atom's unless the density has a maximum there.", "The remaining notes are on the crystal's structure and ground state.", "r²SCAN can give a metal moments that are too large, or that the real one lacks, and can choose the wrong order."], "values": {"mean_charges_e": {"Mn": 0.85, "Pd": -0.57, "Zn": 0.43}, "charges_of_unlike_sites_e": {"Pd1": -0.54, "Pd2": -0.59, "Zn1": 0.38, "Zn2": 0.45, "Zn3": 0.45}, "mean_basin_volumes_Å3": {"Mn": 11.2, "Pd": 17.1, "Zn": 11.4}}, "structure": {"cell": {"a": 4.08, "b": 12.228, "c": 6.84}, "sites": [["Mn", "4i", 0, 0.1679, 0], ["Pd", "4k", 0, 0, 0.2548], ["Pd", "8n", 0, 0.3344, 0.2571], ["Zn", "2b", 0.5, 0, 0], ["Zn", "2c", 0.5, 0, 0.5], ["Zn", "4j", 0, 0.1674, 0.5]], "relaxed_in": "r²SCAN", "starting_structure": "a calculated one from the Alexandria database"}, "ground_state": {"method": "r²SCAN", "program": "our DFT code", "energy_above_hull_meV_per_atom": 6, "magnetic_order": "antiferromagnetic"}, "run_times": {"this_property": ["Our DFT code, r²SCAN single point with Bader charges (24 atoms, 270 k-points, spin-polarised): 53 s on 16 vCPUs (AMD EPYC)."]}}